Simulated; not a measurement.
{"formula": "Rb2NaTlF6", "space_group": "Fm-3m", "property": "spin–orbit splittings at the band edges", "method": {"name": "r²SCAN with spin–orbit coupling", "program": "dft", "known_error": "In our tests on 11 semiconductors with no atom heavier than tellurium, r²SCAN's split-off energies were typically 5% under the measured ones (in Carrier and Wei, arXiv:cond-mat/0403409), while its gaps are usually too narrow, and its spin splittings have had only one test against measurement (Sakano et al., arXiv:1205.3005)."}, "notes": ["The bands, and so the gap, were made self-consistent with spin–orbit coupling, with no atom moved.", "The crystal has an inversion, which with time reversal keeps every level twofold, so no band's spins are split.", "The remaining notes are on the crystal's structure and ground state.", "The gap of a halide in r²SCAN is typically 25 to 35% too narrow, by our tests."], "structure": {"cell": {"a": 8.793}, "sites": [["Rb", "8c", 0.25, 0.25, 0.25], ["Na", "4a", 0, 0, 0], ["Tl", "4b", 0.5, 0.5, 0.5], ["F", "24e", 0.2542, 0, 0]], "relaxed_in": "r²SCAN", "starting_structure": "a calculated one from the Materials Project"}, "values": {"r²SCAN_gap_without_the_coupling_eV": 4.41, "r²SCAN_gap_with_the_coupling_eV": 4.39, "valence_top_at": "Γ", "conduction_bottom_at": "Γ", "valence_spin_splitting_meV": 0, "valence_spin_splitting_coefficient_α_eV_Å": 0, "conduction_spin_splitting_meV": 0, "conduction_spin_splitting_coefficient_α_eV_Å": 0}, "ground_state": {"method": "r²SCAN", "program": "dft", "energy_above_hull_meV_per_atom": 0, "magnetic_order": "none"}, "notes_on_the_results": {"notes": ["Without the coupling, neither edge is a threefold level that lies clear of the other bands, so no split-off energy is given."]}, "run_times": {"this_property": ["r²SCAN+SOC single point with band energies (10 atoms, 4×4×4 k-mesh, with a search for the band edges over many further k-points): 7 s on 16 vCPUs (AMD EPYC)."]}}